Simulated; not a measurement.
{"material": "amorphous SiO₂/largely crystalline HfO₂ with an oxide layer of 75% Pm and 25% Pb", "family": "dipole layers between amorphous silica and largely crystalline hafnia", "design": {"dopant": "Pm", "codopant": "Pb", "share": 25}, "added_cations_1e14_per_cm2": {"Pb": 1.81, "Pm": 5.44}, "method": "Learned potentials made this structure. NEP89 quenched the two films, and PET-MAD relaxed them, and then, with every mass set to 25 u, melted the middle of the stack at 5000 K, held it at 3200 K for 4.5 ps, cooled it to 1400 K in 9 ps and then to 100 K, and relaxed it. r²SCAN in our DFT code at 500 eV (PAW, Γ point, dipole correction) then relaxed it for up to 12 steps, towards 0.12 eV/Å. Atoms tagged 0 stayed where the potentials put them, and those tagged 2 moved as one body. The undoped stacks' and crystalline oxides' values were calculated beforehand in our DFT code, with the same PAW files. A threshold shift is the vacuum step of a blank, which is the same stack with a layer of HfO₂, less this stack's. The learned potential is poor for open 4f shells, so it melted La in place of Pm, and only the DFT relaxation tells the two apart. There Pm is trivalent, with its 4f electrons held in the core, so their levels are left out of the gap.", "check_against_measurements": "This method missed its check: for six elements, differences between mean shifts were 0.32 V off, where 0.25 was allowed and predicting no change gives 0.44. That supports a large change's direction, and not its size. The other quantities are unchecked. No measured shift was compared for Pb. No measured shift was compared for Pm.", "limits": "There is no silicon channel, gate metal or fixed charge, and the layer was put at the interface by hand. The potentials have no explicit long-range electrostatics. PET-MAD's energies favour large dipoles more than r²SCAN's do, so it probably exaggerates differences between layers. The slab's free faces can set its gap. The melt's height is fixed by an assumed volume for each oxide, which the added thickness mostly repeats.", "note": "This is one small glass. Its step scatters from glass to glass by 0.6 to 1.2 V, depending on the layer, so only the mean of many is a prediction. A state's shares are as our DFT code divides it among the atoms, and another division would give other shares.", "caution": "Some of these results are doubtful; see the notes after them.", "zero_of_the_shifts": "The blank only adds HfO₂ to HfO₂, which should shift nothing, yet its vacuum step lies 0.26 ± 0.05 V from that of the stack with no layer, for an unknown cause. So the zero of these shifts is unsure by about that much, and those from the blank were mostly more negative than the measured ones.", "threshold_shift_of_all_cells_V": {"mean": -0.621, "standard_error": 0.069, "cells": 128, "mean_from_the_stack_with_no_layer": -0.356}, "r2SCAN": {"vacuum_step_hafnia_less_silica_eV": 0.375, "slab_gap_eV": 3.407, "highest_filled_state_shares": {"O": 0.96, "Si": 0.0, "Hf": 0.04, "Pm": 0.0, "Pb": 0.0}, "lowest_empty_state_shares": {"O": 0.57, "Si": 0.39, "Hf": 0.0, "Pm": 0.01, "Pb": 0.03}, "threshold_shift_V": -1.764, "largest_force_left_eV_per_angstrom": 0.04, "dopants": {"Pb": {"effective_coordination_number": 4.55, "oxygen_bond_angstrom": 2.43, "share_of_its_oxygens_on_Si": 0.9, "share_of_its_oxygens_on_Hf": 0.2}, "Pm": {"effective_coordination_number": 5.16, "oxygen_bond_angstrom": 2.372, "share_of_its_oxygens_on_Si": 0.46, "share_of_its_oxygens_on_Hf": 0.46}}, "Si_O_Si_bridges": 41, "oxygens_on_one_Si": 13, "O_O_bonds": 0}, "structure_from_the_learned_potentials": {"cell_angstrom": [10.5, 10.5, 29.0], "elements": "O O O Si O O Si Si O O O O O O Si O O Si Si O O O Si O O Si Si Si Si O O O Si Si O O O O O O O O O Si O Si O O O O O O Si Si Si O Si O Si O Si O O Si O Si Si O O O O O O O Hf O O O Hf O O O Hf O O O O Hf Hf Hf O Hf Hf Hf O Hf Hf O Hf O Hf Hf O O O Hf Hf O O O O O Hf O O O Hf O O O Hf Hf O Hf O Hf Hf O O O O O O O O O Hf O O O O O O O O O O O Pm O O O Pm Pm O Pm Pb O Pm Pm O Pb O", "tags": "0010101110110011100001100000111101010111100011001100110001111111000011002121222112111212221121211121112122122111121222122221211111122211222212121111111111111111111", "positions_angstrom": [[1.993, 1.491, 8.647], [4.124, 2.274, 7.25], [3.802, 7.642, 11.926], [9.264, 4.665, 5.726], [7.834, 9.1, 9.813], [5.684, 2.677, 5.219], [5.43, 9.1, 8.787], [2.98, 3.724, 11.225], [8.668, 0.856, 10.277], [8.797, 4.752, 7.281], [6.858, 6.661, 10.387], [0.271, 5.878, 9.548], [2.145, 7.383, 7.711], [10.11, 0.345, 8.403], [5.715, 3.706, 12.908], [9.308, 7.551, 10.846], [3.344, 3.374, 9.649], [0.971, 0.713, 7.64], [4.201, 2.12, 5.645], [4.209, 0.537, 5.282], [8.827, 8.846, 5.736], [4.964, 10.174, 13.537], [8.661, 10.324, 9.06], [0.707, 1.694, 6.357], [6.186, 9.282, 5.715], [2.077, 8.446, 6.478], [9.853, 7.606, 6.046], [4.667, 9.713, 6.103], [6.234, 0.684, 13.662], [5.782, 5.057, 13.767], [6.843, 3.786, 11.713], [6.547, 4.909, 8.519], [0.854, 7.152, 8.675], [8.375, 3.706, 11.282], [7.365, 2.613, 7.35], [4.336, 3.466, 12.092], [4.688, 10.034, 7.692], [7.123, 0.297, 14.956], [0.55, 6.64, 12.331], [1.9, 7.638, 10.014], [4.868, 8.536, 16.189], [10.065, 7.369, 7.672], [2.804, 2.816, 5.072], [7.881, 3.848, 8.267], [5.103, 9.438, 10.248], [8.647, 0.925, 11.904], [1.689, 9.894, 7.082], [1.978, 3.761, 7.349], [9.242, 5.015, 11.569], [4.341, 6.265, 9.621], [3.549, 8.567, 5.802], [7.71, 10.076, 7.739], [1.903, 7.662, 15.334], [10.197, 6.21, 11.056], [2.926, 2.761, 8.217], [8.186, 3.61, 5.053], [1.425, 3.113, 5.963], [5.895, 7.667, 8.207], [7.721, 7.91, 10.938], [7.31, 8.166, 12.451], [5.898, 6.265, 9.159], [9.033, 2.507, 12.162], [7.111, 0.629, 12.291], [3.185, 6.787, 10.701], [9.304, 6.249, 5.309], [7.235, 2.443, 5.727], [7.643, 9.903, 6.128], [7.726, 0.898, 5.437], [8.489, 3.434, 9.67], [1.735, 3.15, 12.02], [0.268, 4.088, 5.393], [0.856, 7.983, 5.494], [8.471, 4.814, 23.894], [9.814, 8.043, 20.205], [1.927, 3.061, 23.518], [9.367, 3.516, 18.088], [8.468, 1.315, 23.89], [0.455, 10.062, 22.133], [9.842, 8.312, 22.42], [4.214, 1.334, 20.332], [1.638, 0.856, 16.565], [0.453, 3.064, 22.131], [3.06, 10.159, 19.902], [1.412, 3.1, 18.052], [9.623, 4.885, 20.305], [3.178, 10.069, 21.935], [4.502, 8.358, 20.177], [1.927, 10.062, 23.521], [1.928, 6.561, 23.514], [7.178, 6.562, 23.522], [3.818, 9.929, 18.1], [2.949, 2.92, 19.828], [4.593, 8.314, 22.417], [10.494, 1.34, 18.177], [3.222, 8.314, 23.887], [5.378, 8.498, 18.217], [8.388, 6.699, 19.773], [9.241, 1.276, 16.54], [7.174, 3.061, 23.519], [9.721, 0.17, 12.817], [8.269, 3.205, 19.798], [0.431, 4.772, 18.75], [0.778, 1.313, 23.947], [1.855, 4.641, 20.17], [3.222, 4.811, 23.885], [9.841, 1.312, 22.419], [2.786, 2.472, 16.572], [6.03, 8.316, 23.947], [5.703, 3.061, 22.129], [7.229, 7.701, 18.506], [9.522, 1.593, 19.952], [1.992, 8.355, 19.835], [5.602, 4.611, 18.523], [3.18, 6.564, 21.931], [5.944, 2.338, 13.841], [5.706, 6.564, 22.132], [4.589, 1.311, 22.419], [0.78, 4.815, 23.944], [1.754, 1.132, 19.534], [8.429, 10.062, 21.936], [7.176, 10.062, 23.519], [9.839, 4.813, 22.42], [8.472, 8.312, 23.892], [3.351, 9.9, 16.097], [0.78, 8.31, 23.945], [3.146, 6.459, 19.787], [0.566, 8.058, 18.51], [0.424, 7.004, 15.162], [1.946, 8.403, 16.825], [6.554, 10.157, 17.753], [7.15, 5.069, 19.711], [8.428, 6.562, 21.936], [0.456, 6.562, 22.125], [6.029, 4.812, 23.944], [1.986, 3.161, 14.993], [1.714, 6.282, 18.319], [4.592, 4.812, 22.415], [6.027, 1.312, 23.945], [3.174, 3.058, 21.932], [3.22, 1.314, 23.895], [4.352, 4.715, 20.274], [8.425, 3.066, 21.935], [2.99, 6.534, 14.89], [5.708, 10.063, 22.126], [9.656, 6.429, 18.088], [2.36, 9.042, 14.494], [2.69, 5.358, 11.305], [9.835, 4.075, 14.688], [1.49, 5.039, 13.724], [4.616, 6.462, 18.334], [4.028, 3.265, 18.07], [6.598, 2.683, 18.933], [10.404, 1.928, 14.547], [8.243, 9.346, 16.611], [6.536, 4.368, 16.772], [6.476, 1.848, 16.748], [9.526, 8.244, 13.512], [4.257, 1.233, 15.996], [8.495, 5.368, 15.987], [5.427, 7.348, 14.076], [7.722, 7.411, 15.252], [3.429, 9.868, 11.909], [10.226, 9.803, 18.031]]}, "structure_after_r2SCAN": {"cell_angstrom": [10.5, 10.5, 29.0], "elements": "O O O Si O O Si Si O O O O O O Si O O Si Si O O O Si O O Si Si Si Si O O O Si Si O O O O O O O O O Si O Si O O O O O O Si Si Si O Si O Si O Si O O Si O Si Si O O O O O O O Hf O O O Hf O O O Hf O O O O Hf Hf Hf O Hf Hf Hf O Hf Hf O Hf O Hf Hf O O O Hf Hf O O O O O Hf O O O Hf O O O Hf Hf O Hf O Hf Hf O O O O O O O O O Hf O O O O O O O O O O O Pm O O O Pm Pm O Pm Pb O Pm Pm O Pb O", "tags": "0010101110110011100001100000111101010111100011001100110001111111000011002121222112111212221121211121112122122111121222122221211111122211222212121111111111111111111", "positions_angstrom": [[1.993, 1.491, 8.647], [4.124, 2.274, 7.25], [3.93, 7.685, 11.841], [9.264, 4.665, 5.726], [8.026, 9.122, 9.834], [5.684, 2.677, 5.219], [5.516, 9.12, 8.743], [3.004, 3.703, 11.203], [8.662, 0.981, 10.208], [8.797, 4.752, 7.281], [6.97, 6.705, 10.296], [0.369, 5.792, 9.484], [2.145, 7.383, 7.711], [10.11, 0.345, 8.403], [5.735, 3.703, 12.739], [9.489, 7.516, 10.716], [3.349, 3.393, 9.626], [0.971, 0.713, 7.64], [4.201, 2.12, 5.645], [4.209, 0.537, 5.282], [8.827, 8.846, 5.736], [5.197, 10.289, 13.646], [8.677, 10.378, 9.059], [0.707, 1.694, 6.357], [6.186, 9.282, 5.715], [2.077, 8.446, 6.478], [9.853, 7.606, 6.046], [4.667, 9.713, 6.103], [6.51, 0.777, 13.626], [5.694, 5.083, 13.532], [6.776, 3.84, 11.475], [6.562, 4.908, 8.496], [0.854, 7.152, 8.675], [8.342, 3.761, 11.205], [7.365, 2.613, 7.35], [4.327, 3.275, 12.042], [4.688, 10.034, 7.692], [7.558, 0.49, 14.814], [0.656, 6.468, 12.256], [1.934, 7.61, 10.011], [5.551, 8.597, 15.849], [10.065, 7.369, 7.672], [2.804, 2.816, 5.072], [7.881, 3.848, 8.267], [5.326, 9.486, 10.215], [8.776, 1.001, 11.836], [1.689, 9.894, 7.082], [1.978, 3.761, 7.349], [9.146, 5.096, 11.495], [4.405, 6.311, 9.549], [3.549, 8.567, 5.802], [7.71, 10.076, 7.739], [2.463, 7.907, 15.069], [10.275, 6.118, 10.991], [2.926, 2.761, 8.217], [8.186, 3.61, 5.053], [1.425, 3.113, 5.963], [5.975, 7.691, 8.142], [7.903, 7.887, 10.883], [7.517, 8.085, 12.408], [5.967, 6.3, 9.111], [8.994, 2.616, 12.152], [7.282, 0.531, 12.221], [3.27, 6.811, 10.658], [9.304, 6.249, 5.309], [7.235, 2.443, 5.727], [7.643, 9.903, 6.128], [7.726, 0.898, 5.437], [8.573, 3.454, 9.62], [1.696, 3.2, 11.962], [0.268, 4.088, 5.393], [0.856, 7.983, 5.494], [9.274, 4.978, 23.498], [10.583, 8.234, 19.841], [2.73, 3.225, 23.122], [10.05, 3.828, 17.653], [9.272, 1.479, 23.494], [1.258, 10.226, 21.736], [10.645, 8.475, 22.023], [4.987, 1.501, 19.926], [2.396, 0.975, 16.262], [1.256, 3.227, 21.735], [3.824, 10.331, 19.51], [2.12, 3.255, 17.679], [10.397, 5.054, 19.929], [3.981, 10.233, 21.539], [5.281, 8.512, 19.792], [2.73, 10.226, 23.124], [2.731, 6.725, 23.118], [7.981, 6.726, 23.126], [4.568, 10.069, 17.705], [3.704, 3.058, 19.444], [5.396, 8.478, 22.02], [11.225, 1.428, 17.681], [4.025, 8.478, 23.49], [6.121, 8.659, 17.864], [9.141, 6.9, 19.403], [9.972, 1.437, 16.075], [7.977, 3.225, 23.122], [10.006, 0.378, 12.629], [9.051, 3.393, 19.393], [1.191, 4.944, 18.379], [1.582, 1.477, 23.55], [2.637, 4.812, 19.77], [4.025, 4.975, 23.488], [10.644, 1.476, 22.023], [3.423, 2.652, 16.192], [6.833, 8.48, 23.55], [6.506, 3.225, 21.732], [8.013, 7.935, 18.131], [10.292, 1.793, 19.457], [2.754, 8.526, 19.449], [6.334, 4.777, 18.15], [3.983, 6.728, 21.534], [6.205, 2.416, 13.649], [6.509, 6.728, 21.736], [5.392, 1.475, 22.022], [1.584, 4.979, 23.548], [2.521, 1.281, 19.135], [9.232, 10.226, 21.539], [7.98, 10.226, 23.122], [10.642, 4.976, 22.023], [9.275, 8.476, 23.496], [4.098, 10.079, 15.704], [1.584, 8.473, 23.549], [3.896, 6.627, 19.398], [1.291, 8.235, 18.159], [1.005, 7.211, 14.942], [2.637, 8.65, 16.513], [7.236, 10.374, 17.488], [7.93, 5.283, 19.245], [9.231, 6.726, 21.54], [1.259, 6.726, 21.728], [6.832, 4.976, 23.547], [2.518, 3.308, 14.639], [2.454, 6.464, 17.932], [5.396, 4.976, 22.018], [6.83, 1.476, 23.549], [3.978, 3.222, 21.535], [4.023, 1.478, 23.498], [5.13, 4.874, 19.886], [9.228, 3.23, 21.538], [3.533, 6.756, 14.659], [6.511, 10.227, 21.73], [10.405, 6.61, 17.75], [2.832, 9.245, 14.162], [2.886, 5.358, 11.328], [10.427, 4.368, 14.443], [1.958, 5.3, 13.686], [5.36, 6.616, 17.955], [4.759, 3.419, 17.664], [7.33, 2.884, 18.619], [10.925, 2.262, 13.986], [8.879, 9.612, 16.303], [7.23, 4.499, 16.373], [7.014, 2.005, 16.549], [9.907, 8.271, 13.369], [4.943, 1.43, 15.742], [9.201, 5.53, 15.902], [5.801, 7.306, 13.917], [8.478, 7.569, 15.079], [3.613, 9.908, 11.941], [10.856, 9.922, 17.597]]}, "notes_on_the_results": {"known_limit": "Where our DFT code holds a lanthanide's 4f shell in the core, it uses pslibrary's PAW files with an added f projector. That projector was set by agreement with VASP, so a repeat in VASP isn't wholly independent. "}, "run_times": ["melt and quench of 2 cells with the learned potential PET-MAD, 64 runs (163 atoms): 2,333 to 4,987 s each on 4 vCPUs (AMD EPYC, Intel Xeon).", "r²SCAN relaxation in our DFT code, 128 runs (163 atoms): 156 to 1,598 s each on 16 vCPUs (AMD EPYC, Intel Xeon).", "HSE06 single point in our DFT code, 4 runs (163 atoms): 1,265 to 1,348 s each on 16 vCPUs (AMD EPYC, Intel Xeon)."]}